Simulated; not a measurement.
{"formula": "Zn2Mo3O8", "space_group": "P6_3mc", "property": "Pockels effect", "method": {"name": "r²SCAN perturbation theory for χ⁽²⁾ and the Raman tensors, and r²SCAN+U (U = 2.7 eV on Mo) for the Born charges and the vibrations at Γ, in a clamped cell at 0 K and at low optical frequency", "program": "The DFT code, with our own scripts for combining those by Veithen, Gonze and Ghosez's formula", "known_error": "In our tests on ten bulk crystals with gaps over 1.5 eV in r²SCAN, a main entry was typically 16% from the measured one and 0.6 to 1.3 times it, but three or four times off against films of AlN and GaN, and other entries were rougher."}, "notes": ["r is in Voigt's notation, with x along a and z along c. Symmetry gives the entries that aren't listed, and all change sign in the inverted crystal.", "Each largest value is over all polarisations of the light and directions of the field. The field's sense, which isn't given, is the one that makes r positive, and its parts' signs follow that.", "A field E changes the refractive index n by −n³rE/2.", "r²SCAN can make the gap of an oxide of Zn far too narrow and the electrons' response too large, as in our tests it made ZnO's d₃₃ three times what Zu et al. (arXiv:2304.14532) measured.", "The remaining notes are on the crystal's structure and ground state.", "In our tests on oxides, the gap in r²SCAN with a U missed measured ones by 0.5 eV on average, and was about as often too wide as too narrow.", "A U works against bonds between atoms of Mo or W, and favours moments in their place: in our tests with r²SCAN, it removed the pairs of MoO₂'s measured structure, and took the real La₂Mo₂O₇ from 9 to 67 meV per atom above the hull. This crystal has such bonds, so its energy above the hull is probably too high."], "structure": {"cell": {"a": 5.773, "c": 9.91}, "sites": [["Zn", "2b", "1/3", "2/3", 0], ["Zn", "2b", "1/3", "2/3", 0.4318], ["Mo", "6c", 0.1454, 0.8546, 0.6982], ["O", "2a", 0, 0, 0.0554], ["O", "2b", "1/3", "2/3", 0.8039], ["O", "6c", 0.1669, 0.8331, 0.3146], ["O", "6c", 0.4882, 0.5118, 0.5831]], "relaxed_in": "r²SCAN+U (U = 2.7 eV on Mo)", "starting_structure": "a measured one from the Crystallography Open Database"}, "values": {"largest_r_pm_per_V": 3.93, "largest_n3r_pm_per_V": 55.5, "largest_n3r_over_the_permittivity_along_the_field_pm_per_V": 4.68, "of_the_largest_r": {"light_polarised": "at θ = 45° from z, at any φ", "field": "at θ = 64° from z and at the light's φ", "electrons_part_pm_per_V": 1.37, "ions_part_pm_per_V": 2.55, "clamped_permittivity_along_the_field": 14.3, "vibrations_that_give_most": [{"frequency_cm-1": 282, "part_pm_per_V": 0.76, "kinetic_energy": "83% on O and 13% on Mo"}, {"frequency_cm-1": 474, "part_pm_per_V": 0.58, "kinetic_energy": "98% on O"}, {"frequency_cm-1": 230, "part_pm_per_V": 0.44, "kinetic_energy": "70% on Zn, 18% on O and 12% on Mo"}]}, "of_the_largest_n3r": {"light_polarised": "at θ = 59° from z, at any φ", "field": "at θ = 59° from z and at the light's φ", "refractive_index": 2.474, "r_pm_per_V": 3.67, "electrons_part_pm_per_V": 1.36, "ions_part_pm_per_V": 2.31, "vibrations_that_give_most": [{"frequency_cm-1": 282, "part_pm_per_V": 0.65, "kinetic_energy": "83% on O and 13% on Mo"}, {"frequency_cm-1": 474, "part_pm_per_V": 0.5, "kinetic_energy": "98% on O"}]}, "of_the_largest_n3r_over_the_permittivity": {"light_polarised": "at θ = 67° from z, at any φ", "field": "at θ = 26° from z and at the light's φ", "refractive_index": 2.549, "r_pm_per_V": 2.88, "electrons_part_pm_per_V": 1.07, "ions_part_pm_per_V": 1.82, "clamped_permittivity_along_the_field": 10.2, "vibrations_that_give_most": [{"frequency_cm-1": 230, "part_pm_per_V": 0.71, "kinetic_energy": "70% on Zn, 18% on O and 12% on Mo"}, {"frequency_cm-1": 282, "part_pm_per_V": 0.26, "kinetic_energy": "83% on O and 13% on Mo"}]}, "r_pm_per_V": {"r51": 3.53, "r13": 2.09, "r33": 1.35}, "electrons_parts_pm_per_V": {"r51": 1.42, "r13": 0.91, "r33": -0.48}, "ions_parts_pm_per_V": {"r51": 2.11, "r13": 1.18, "r33": 1.83}, "refractive_indices_for_light_polarised": {"across c": 2.659, "along c": 2.124}}, "ground_state": {"method": "r²SCAN+U", "program": "dft", "energy_above_hull_meV_per_atom": 94, "magnetic_order": "none"}, "notes_on_the_results": {"notes": ["The electrons' response keeps r²SCAN's own gap, which is about 1.9 eV on its k-mesh, though a mesh can miss the band edges. The cell is clamped, as above its acoustic resonances, so the part that a piezoelectric strain adds is left out.", "The third order and the refractive indices are calculated without the U, so their gap is usually narrower than the ground state's, and the electrons' response may be too large. With the U the electrons' mean linear susceptibility is 5.17, against 5.22 without it, which by Miller's rule would multiply χ⁽²⁾ by about 0.97. The clamped permittivity has the U, and so can be under n². The tests that give the known error had no crystal that needs a U."]}, "run_times": {"this_property": ["r²SCAN DFPT Raman tensors and χ⁽²⁾ with their ground state (26 atoms, 48 k-points, 144-point k-mesh for the field's response in a reduced basis): 31 min on 16 vCPUs (Intel Xeon).", "r²SCAN+U DFPT Γ-point phonons, permittivity and Born charges with their ground state (26 atoms, 75 k-points, 144-point k-mesh for the field's response in a reduced basis): 12 min on 16 vCPUs (AMD EPYC).", "Together these used 11 vCPU-hours."]}}